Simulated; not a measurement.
{"material": "amorphous Ge₃₆P₁₃Te₅₁", "family": "selector and phase-change alloys", "design": {"base": "Te", "second": "Ge", "second_percent": 36, "third": "P", "third_percent": 13, "fourth": null, "fourth_percent": 0}, "nominal_atomic_percent": {"Ge": 36.0, "P": 13.0, "Te": 51.0}, "method": "One cell of this glass, which learned potentials quenched from the melt and DFT then relaxed. One cell's values scatter about the glass's. The melts were cooled under a load, which was chosen to bring six trial glasses near their measured densities. So fast a quench leaves more disorder than a real glass has, and the composition may really crystallise or unmix. VASP then calculated the cells in r²SCAN+rVV10 at one k-point, without spin. A cell counts as relaxed if no force is over 0.15 eV/Å. A learned potential proposes how the ions follow a strain or a field, and directions in which it slides are pinned. That can leave one cell's modulus a fifth too high. The moduli are Voigt's averages, an upper bound. Neighbours are counted within 0.4 Å of the sum of their covalent radii but not across four-membered rings, and their means are over the atoms. The mean bond length averages each kind of bond's median. The formation energy is from the elements' crystals and molecules, whose runs had their own cutoff and k-meshes, with no correction. The electrons' responses are plain r²SCAN's. The spectrum is of independent electrons on a finer mesh, with the empty bands raised by HSE06's shift. Tauc's line is fitted where α is 100,000 to 400,000 per cm. The index is at 1550 nm, from that spectrum alone. The index leaves out the defects' absorption, below the Tauc gap or under 0.25 eV in r²SCAN. A nearly gapless cell's index can be a fifth from the others'.", "check_against_measurements": {"summary": "Against measurements on chalcogenide films and glasses, this method's mean error, and its root-mean-square error in a change, were: density 3% low and 4% (32 cases, and 1 with no value); Young's modulus 14% low and 20% (32 cases); index 7% high and 11% (18 cases); dielectric constant κ 4% high and 24% (8 cases, and 2 with no value); Tauc gap 22% low and 29% (27 cases). Over amorphous materials of all sorts, they were 1% high and 2% for 50 bond lengths, and 1% high and 13% for 53 coordination numbers. Between like materials the Tauc gap did no better than predicting no change. There were too few cases to judge dielectric constant κ. No formation energy or thermal conductivity was compared.", "properties": {"density": {"bar": "met", "least_change_taken_as_resolved": "10%"}, "Young's modulus": {"bar": "missed, with an error in a change of 20%, against a bar of 13% and 44% for predicting no change", "least_change_taken_as_resolved": "22%"}, "refractive index": {"bar": "missed, with an error in a change of 11%, against a bar of 3.5% and 22% for predicting no change", "least_change_taken_as_resolved": "13%"}, "mean bond length": {"bar": "missed, with an error in a change of 2.7% among films, against a bar of 2% and 22% for predicting no change", "least_change_taken_as_resolved": "4%"}, "mean coordination number": {"bar": "missed, with an error in a change of 13% (15% among films), against a bar of 10% and 69% for predicting no change", "least_change_taken_as_resolved": "17%"}}, "failed": {"Tauc gap, between like materials": "an error in a change of 29%, against a bar of 9% and 24% for predicting no change"}}, "atoms_in_the_cell": {"Ge": 37, "P": 14, "Te": 53}, "density_g_per_cm3": 5.151, "youngs_modulus_gpa": 29.201, "mean_coordination": 2.923, "mean_bond_length_angstrom": 2.614, "formation_energy_ev_per_atom": 0.069, "refractive_index": 4.655, "tauc_gap_ev": 0.508, "bulk_modulus_gpa": 21.25, "shear_modulus_gpa": 11.487, "hse06_gap_between_levels_at_gamma_ev": 0.846, "failures": ["It gave no response to a field. The electrons didn't reach self-consistency."], "structure_from_the_learned_potential": {"cubic_cell_side_angstrom": 14.593, "positions_angstrom": {"Ge": [[12.075, 4.387, 5.245], [3.089, 4.476, 13.505], [8.385, 1.118, 11.099], [2.712, 11.106, 8.489], [9.597, 12.037, 1.276], [7.947, 4.799, 5.787], [12.393, 9.731, 0.291], [6.912, 8.627, 6.079], [3.356, 11.852, 1.946], [0.861, 14.522, 6.603], [4.892, 5.571, 0.196], [6.618, 11.393, 3.805], [11.661, 0.229, 2.477], [12.216, 6.083, 10.842], [9.711, 1.22, 6.665], [0.475, 14.087, 9.172], [13.416, 10.788, 7.145], [14.408, 11.216, 0.571], [6.739, 9.222, 2.185], [13.636, 7.994, 4.651], [13.102, 8.652, 8.351], [2.905, 3.707, 2.603], [4.351, 7.298, 11.375], [5.374, 9.687, 9.186], [14.143, 3.315, 9.581], [6.127, 1.931, 7.713], [7.57, 11.902, 11.758], [11.654, 13.458, 13.477], [0.078, 11.183, 11.8], [2.893, 2.465, 9.982], [4.876, 0.545, 2.967], [1.227, 7.483, 0.121], [9.742, 4.547, 13.553], [4.763, 6.471, 3.978], [8.528, 10.935, 13.876], [10.841, 2.693, 1.776], [6.161, 13.926, 0.126]], "P": [[9.072, 3.068, 8.371], [10.716, 3.288, 9.833], [7.293, 2.731, 9.609], [12.991, 13.042, 9.79], [11.579, 0.054, 10.435], [12.101, 12.601, 7.835], [12.006, 4.832, 8.82], [11.754, 12.847, 1.212], [10.773, 5.959, 7.338], [12.903, 14.123, 6.407], [9.617, 14.297, 9.38], [8.756, 5.228, 7.946], [12.186, 1.77, 9.2], [12.272, 1.61, 6.972]], "Te": [[13.481, 4.37, 12.328], [2.815, 1.728, 4.253], [8.996, 1.123, 0.094], [9.603, 3.109, 4.602], [4.412, 2.748, 12.046], [13.123, 7.325, 14.281], [2.186, 12.562, 10.593], [7.304, 0.04, 6.439], [9.493, 5.372, 1.389], [10.512, 8.332, 8.376], [1.227, 11.384, 6.388], [1.199, 8.589, 3.226], [7.521, 3.18, 13.379], [14.413, 13.326, 13.567], [5.943, 11.138, 0.312], [12.078, 6.382, 3.341], [3.009, 8.554, 8.947], [5.592, 10.15, 11.72], [13.45, 3.446, 3.009], [1.795, 10.054, 13.815], [9.128, 11.871, 9.646], [5.116, 11.824, 7.797], [6.21, 14.141, 11.782], [3.478, 14.304, 0.678], [2.275, 4.615, 8.669], [8.658, 8.241, 0.13], [1.92, 6.302, 12.13], [4.499, 8.888, 5.196], [4.339, 12.817, 4.361], [10.305, 9.545, 2.121], [2.105, 5.767, 4.114], [11.454, 2.488, 13.598], [14.426, 6.94, 6.928], [3.924, 0.692, 8.393], [13.728, 8.235, 10.819], [0.764, 1.328, 11.068], [11.313, 10.806, 12.766], [5.466, 3.74, 1.922], [1.351, 3.455, 0.504], [4.799, 5.746, 9.174], [5.566, 3.85, 5.946], [7.183, 7.949, 8.619], [9.796, 6.407, 11.668], [0.152, 2.615, 6.881], [8.203, 13.465, 2.982], [8.23, 7.028, 4.479], [12.239, 10.184, 4.935], [6.559, 6.18, 12.935], [4.385, 7.773, 1.536], [10.77, 13.672, 4.755], [8.148, 10.885, 5.903], [0.708, 11.716, 2.944], [14.152, 0.684, 3.014]]}}, "structure_relaxed_by_dft": {"cubic_cell_side_angstrom": 14.715, "positions_angstrom": {"Ge": [[12.113, 4.527, 5.199], [3.065, 4.374, 13.579], [8.529, 1.087, 11.166], [2.621, 11.141, 8.544], [9.636, 12.193, 1.348], [7.974, 4.834, 5.91], [12.403, 9.847, 0.498], [6.853, 8.648, 6.08], [3.635, 11.954, 1.983], [0.742, 0.047, 6.516], [4.848, 5.477, 0.134], [6.735, 11.77, 3.968], [11.827, 0.194, 2.661], [12.164, 6.256, 11.041], [9.785, 1.281, 6.808], [0.39, 14.26, 9.161], [13.438, 10.931, 7.125], [14.699, 11.098, 0.461], [6.625, 9.81, 2.388], [13.751, 8.082, 4.476], [13.217, 8.765, 8.362], [2.884, 3.737, 2.595], [4.454, 7.23, 11.569], [5.335, 9.697, 9.334], [14.206, 3.431, 9.849], [6.184, 2.033, 7.812], [7.759, 11.912, 11.796], [12.147, 13.638, 14.014], [0.107, 11.325, 11.927], [2.903, 2.473, 10.03], [4.956, 0.618, 3.058], [1.328, 7.536, 14.677], [10.1, 4.426, 13.698], [4.797, 6.55, 3.831], [8.899, 11.071, 13.902], [11.033, 2.502, 1.754], [6.326, 14.134, 14.643]], "P": [[9.157, 3.151, 8.502], [10.765, 3.369, 10.049], [7.373, 2.747, 9.712], [13.063, 13.157, 9.828], [11.628, 14.705, 10.56], [12.131, 12.775, 7.877], [12.014, 4.949, 9.041], [11.874, 12.889, 1.501], [10.852, 5.955, 7.434], [12.921, 14.365, 6.531], [9.75, 14.364, 9.381], [8.824, 5.286, 8.067], [12.25, 1.821, 9.466], [12.312, 1.705, 7.222]], "Te": [[13.342, 4.325, 12.347], [2.81, 1.73, 4.254], [9.014, 0.728, 14.635], [9.64, 3.162, 4.699], [4.421, 2.652, 12.098], [13.358, 7.611, 14.124], [2.126, 12.726, 10.572], [7.34, 0.149, 6.474], [9.483, 5.558, 1.328], [10.613, 8.366, 8.233], [1.164, 11.56, 6.433], [1.271, 8.731, 3.114], [7.658, 3.143, 13.549], [0.109, 13.429, 13.825], [6.198, 11.384, 0.201], [12.09, 6.407, 3.147], [2.946, 8.599, 9.081], [5.872, 10.006, 11.846], [13.5, 3.396, 2.984], [1.997, 10.092, 13.734], [9.288, 11.935, 9.675], [5.06, 11.796, 7.867], [6.37, 14.172, 11.789], [3.684, 14.44, 0.716], [2.262, 4.58, 8.655], [9.317, 8.38, 0.032], [1.971, 6.25, 12.156], [4.423, 8.845, 5.229], [4.415, 13.002, 4.478], [9.394, 9.76, 2.554], [2.151, 5.8, 4.106], [11.637, 1.717, 13.913], [14.518, 7.104, 6.825], [4.036, 0.725, 8.496], [13.691, 8.414, 10.958], [0.756, 1.331, 11.115], [11.573, 11.255, 12.905], [5.431, 3.604, 1.822], [1.237, 3.605, 0.52], [4.732, 5.851, 9.224], [5.557, 3.95, 6.05], [7.153, 8.009, 8.636], [9.745, 6.551, 11.935], [0.011, 2.677, 6.914], [8.257, 13.75, 3.017], [8.251, 7.027, 4.568], [12.403, 10.321, 4.825], [6.539, 5.903, 12.977], [4.426, 7.705, 1.319], [10.817, 13.87, 4.915], [8.116, 10.937, 6.03], [0.942, 11.693, 2.822], [14.334, 0.636, 3.198]]}}, "run_times": ["melt and quench on a learned NEP in LAMMPS, and an anneal on PET-MAD-S 1.6, 6 runs (96 to 104 atoms): 1,350 to 1,699 s each on 4 vCPUs (AMD EPYC).", "r²SCAN+rVV10 relaxation in VASP, 6 runs (96 to 104 atoms): 512 to 1,318 s each on 16 vCPUs (AMD EPYC).", "a step, with no result, 4 runs: 105 to 9,577 s each on 16 vCPUs (AMD EPYC, Intel Xeon).", "r²SCAN+rVV10 elastic constants in VASP, 6 runs (96 to 104 atoms): 789 to 1,771 s each on 16 vCPUs (AMD EPYC).", "HSE06 levels in VASP, 4 runs (96 to 104 atoms): 144 to 223 s each on 16 vCPUs (AMD EPYC).", "r²SCAN optical spectrum in VASP, 4 runs (96 to 104 atoms): 559 to 670 s each on 16 vCPUs (AMD EPYC)."]}